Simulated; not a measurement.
{"formula": "Cs2CuCl4", "space_group": "Pnma", "property": "band gap", "method": {"name": "HSE06, without phonons or spin–orbit coupling", "program": "dft", "known_error": "In our tests on 44 magnetic insulators of 3d metals, HSE06 missed the measured gap, mostly an edge of absorption, by 0.7 eV on average, and was usually too wide."}, "notes": ["Excitations within a partly filled d shell can absorb light far below this gap.", "The remaining notes are on the crystal's structure and ground state.", "A real form can lie above another if it is made at high pressure or temperature. DFT can also misrank two forms, as r²SCAN puts rutile above anatase, and hcp Co above bcc.", "r²SCAN+rVV10 can choose the wrong magnetic order, or give one to a crystal that really has none."], "caution": "The crystal's structure or ground state is in some doubt; see the notes after the results.", "values": {"band_gap_eV": 2.55, "gap_type": "direct", "valence_top_at": "Γ", "conduction_bottom_at": "Γ", "least_direct_gap_eV": 2.55, "sizes_of_the_largest_moments_within_atomic_spheres_μB": {"Cu": 0.67}}, "structure": {"cell": {"a": 9.673, "b": 7.49, "c": 12.2}, "sites": [["Cs", "4c", 0.0091, 0.25, 0.1702], ["Cs", "4c", 0.1323, 0.25, 0.6059], ["Cu", "4c", 0.2308, 0.25, 0.9189], ["Cl", "4c", 0.0031, 0.25, 0.8787], ["Cl", "4c", 0.3491, 0.25, 0.077], ["Cl", "8d", 0.2067, 0.0167, 0.357]], "relaxed_in": "r²SCAN+rVV10", "starting_structure": "a measured one from the Crystallography Open Database"}, "ground_state": {"method": "r²SCAN+rVV10", "program": "dft", "energy_above_hull_meV_per_atom": 14, "band_gap_eV": 0.73, "magnetic_order": "ferrimagnetic", "kind_of_order_is_decided_in_this_method": false}, "notes_on_the_results": {"notes": ["Both edges belong to the minority spin.", "The remaining notes are on the crystal's structure and ground state.", "The crystal lies 14 meV per atom above another structure of this formula, one built by analogy in space group Cmce.", "The magnetic order is undecided, since the lowest states are too close to rank with confidence.", "The gap depends on the order: in r²SCAN+rVV10 and on the same k-points, another state, with opposed spins and no net moment, has a gap that is 0.16 eV wider."]}, "run_times": {"this_property": ["HSE06 single point with band energies (28 atoms, 12 k-points, bands at 6 k-points, spin-polarised): 2.1 min on 32 vCPUs (AMD EPYC)."]}}